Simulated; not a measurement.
{"material": "amorphous Ti₅₆Zr₃₅Al₉ oxide", "nominal_atomic_percent": {"Al": 3.05, "O": 66.16, "Ti": 18.95, "Zr": 11.84}, "how_its_cells_were_made": "The learned potential PET-MAD-S 1.6 cooled 6 melts of about 100 atoms (starting temperature 3300 to 3700 K) at 72 to 82 K/ps, with its pressure corrected to DFT's, to 45% of their starting temperature, and then to 300 K in a few ps. VASP, in r²SCAN+rVV10 without spin, then relaxed each glass's atoms and volume at 0 K. Springs kept the hot anions from pairing. So fast a quench leaves more disorder than a real glass has, and the composition may really crystallise or unmix.", "cell": "Number 4 of 6. One cell's values scatter about the glass's.", "atoms_in_the_cell": {"Al": 2, "O": 65, "Ti": 19, "Zr": 12}, "structure": {"method": "A learned potential's quench, last relaxed in r²SCAN+rVV10 by our DFT code.", "cubic_cell_side_angstrom": 10.511, "positions_angstrom": {"Al": [[10.02, 8.09, 9.8], [5.43, 5.32, 4.14]], "O": [[4.59, 9.65, 2.25], [3.11, 9.51, 8.62], [4.69, 1.6, 3.56], [1.3, 8.53, 6.4], [5.81, 8.82, 4.87], [4.82, 1.8, 6.42], [6.84, 7.4, 1.79], [4.31, 8.08, 6.92], [2.24, 1.89, 4.25], [0.88, 7.26, 9.08], [9.07, 6.96, 3.42], [2.67, 2.95, 7.15], [5.54, 3.51, 9.62], [3.46, 7.12, 9.4], [9.36, 9.79, 5.78], [9.81, 2.75, 0.56], [3.29, 5.22, 1.02], [6.55, 6.98, 8.16], [9.31, 8.84, 8.19], [7.96, 3.46, 9.56], [7.91, 0.55, 9.79], [3.79, 4.72, 3.81], [8.4, 8.24, 0.07], [2.61, 10.23, 0.85], [9.75, 1.3, 8.18], [2.35, 5.92, 7.46], [1.5, 6.46, 3.3], [5.81, 3.51, 4.63], [7.64, 1.26, 5.61], [0.84, 1.11, 1.7], [5.66, 4.14, 1.85], [6.26, 5.86, 10.38], [2.69, 7.71, 1.41], [7.1, 5.34, 3.48], [10.36, 7.45, 1.25], [10.19, 6.24, 6.24], [3.43, 10.19, 5.66], [4.79, 1.19, 8.95], [6.98, 1.92, 7.86], [8.11, 7.56, 6.03], [0.05, 3.21, 6.4], [6.46, 9.65, 7.34], [5.29, 4.11, 7.23], [1.89, 9.82, 3.52], [8.71, 5.84, 9.12], [3.19, 3.88, 9.47], [7.75, 4.27, 6.58], [5.78, 1.78, 0.98], [9.8, 9.58, 2.68], [10.26, 1.43, 4.28], [0.95, 3.71, 2.7], [3.11, 2.48, 1.34], [0.19, 9.62, 10.44], [4.79, 6.87, 3.21], [1.24, 1.91, 9.62], [1.31, 0.75, 6.79], [7.72, 1.84, 2.98], [6.04, 6.15, 5.59], [0.5, 4.35, 8.57], [1.82, 4.33, 5.22], [9.65, 4.47, 4.17], [7.43, 9.47, 2.92], [8.67, 5.13, 1.22], [5.69, 8.93, 10.13], [0.64, 4.94, 0.52]], "Ti": [[9.51, 4.46, 9.93], [0.93, 2.2, 7.8], [6.54, 1.77, 9.78], [6.82, 7.59, 9.9], [6.09, 2.43, 2.71], [2.71, 7.8, 7.75], [4.26, 2.91, 8.15], [0.93, 4.96, 6.71], [5.75, 8.59, 3.08], [6.17, 7.78, 6.37], [1.71, 10.16, 5.43], [4.24, 3.68, 0.55], [3.13, 6.2, 2.62], [9.85, 8.19, 6.61], [1.11, 2.74, 1.13], [0.45, 3.07, 4.49], [6.98, 5.51, 1.63], [8.65, 8.18, 2.09], [6.64, 2.73, 6.18]], "Zr": [[4.55, 10.32, 7.33], [8.66, 0.33, 3.97], [1.08, 9.09, 1.77], [3.75, 8.85, 0.03], [8.2, 0.25, 7.41], [6.85, 4.87, 8.52], [3.13, 0.72, 2.6], [2.03, 5.62, 9.66], [10.41, 5.56, 2.48], [3.58, 3.05, 5.09], [8.31, 5.71, 5.16], [9.96, 0.94, 10.18]]}}, "density": {"method": "The volume that VASP's r²SCAN+rVV10 gave after the learned potential's quench.", "known_error": "It was 4% from the measured density (root mean square) in 45 oxide glasses and dense films.", "g_per_cm3": 4.43}, "thermal_conductivity": {"method": "Calculated by the harmonic theory of Allen and Feldman, in r²SCAN+rVV10 without spin, by our plane-wave PAW DFT code. That relaxed the cell's atoms again at its volume, to 0.003 eV/Å, and found its force constants by perturbation theory, at 500 eV and Γ. They were interpolated to 4×4×4 wavevectors, with the long-ranged forces of the Born charges. A mode's diffusivity sums its couplings to the others by the heat flux, and we gave that sum's delta function a Gaussian's standard deviation of 1.2 meV, which is four spacings of the lower half of the modes. The modes have Bose–Einstein statistics, and the structure is frozen at every temperature. Anharmonicity, the long free paths of sound waves, any electrons' heat and a film's interfaces are left out.", "known_error": "It usually reads low, and it failed its check on films. For about 55 bulk oxide glasses at room temperature, it gave a median 0.8 of the measured value, and 0.65 to 1.1 for eight in ten. About a quarter of those were measured as diffusivities, which we multiplied by our own heat capacities. For 19 oxide and nitride films the median was 0.8 too, but that range was 0.5 to 1.6, and it predicted the changes between one laboratory's films no better than assuming none. In–Zn and In–Ga–Zn oxides read 0.45 to 0.75, and no oxide of Hf or Zr could be checked. Other temperatures are nearly unchecked, and the cold values can be much lower still, as Si₃N₄'s was at 100 K.", "at_300_k_w_per_m_k": 1.12, "along_x_y_and_z_at_300_k_w_per_m_k": [1.22, 1.01, 1.15], "by_temperature_w_per_m_k": {"100 K": 0.501, "150 K": 0.735, "200 K": 0.909, "250 K": 1.03, "300 K": 1.12, "400 K": 1.24, "500 K": 1.3, "600 K": 1.34}}, "dielectric_response": {"method": "Perturbation theory in r²SCAN+rVV10 by our DFT code, on a shifted 2×2×2 mesh, with the ions' part from the harmonic modes at Γ. One soft mode can dominate that part in a cell.", "known_error": "These weren't themselves checked against measurements. In 356 oxide cells both constants were a median 2% above those of a method in VASP, whose static constant erred by about 25% against measured oxides. That one was 1.6 to 1.8 times too high for five of nine films with much La or Zr, and only 0.4 to 0.6 of the four highest measured constants, those of Nb₂O₅, SrTa₂O₆, LaLuO₃ and a bismuth borate.", "electronic_dielectric_constant": 4.99, "static_dielectric_constant": 28.6, "mean_born_charges_e": {"Al": 3.28, "O": -2.56, "Ti": 5.05, "Zr": 5.33}}, "run_times": ["r²SCAN+rVV10 relaxation, perturbation theory with a field and Allen–Feldman sums in our DFT code (98 atoms): 483 s on 16 vCPUs (AMD EPYC)."]}